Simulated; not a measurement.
{"formula": "Ir3Si5", "space_group": "P2_1/c", "property": "point defect", "of": {"defect": "In on Si's site", "site": ["Si", "4e", 0.4473, 0.2197, 0.3066]}, "method": {"name": "HSE06 supercell at one k-point, with the atoms held where r²SCAN left them after a search in PBEsol, and corrected for its size", "program": "VASP 6.6.1, with our DFT code for the band gap and the permittivities, and pydefect 0.10.1 for the correction", "known_error": "Only two deep acceptors' levels were checked, which were 0.06 and 0.13 eV deeper than measured."}, "notes": ["This method can miss carriers that trap themselves on low-spin Co in its oxides, so it may miss one on Ir here, and a shallow level may in truth be deep.", "Only the nearest neighbours are listed, so longer bonds may be left out.", "A shallow level's depth isn't the hybrid's own, since the model takes its mass and permittivity from the study in r²SCAN.", "The remaining notes are on the crystal's structure and ground state.", "In an intermetallic compound, boride, carbide or silicide of a transition metal, the gap in r²SCAN can be too wide as well as too narrow."], "caution": "Some of these results are doubtful; see the notes after them.", "values": {"host_band_gap_eV": 1.5, "stable_charges": [0, -1], "transition_levels": [{"charges": "0/-1", "above_valence_band_eV": 0.01, "below_conduction_band_eV": 1.49, "kind": "shallow acceptor"}]}, "structure": {"cell": {"a": 6.427, "b": 14.223, "c": 11.563, "beta": 116.51}, "sites": [["Ir", "4e", 0.0491, 0.2475, 0.2557], ["Ir", "4e", 0.0801, 0.5432, 0.2725], ["Ir", "4e", 0.2332, 0.6642, 0.9941], ["Ir", "4e", 0.236, 0.6662, 0.6329], ["Ir", "4e", 0.4283, 0.0983, 0.1111], ["Ir", "4e", 0.4324, 0.0933, 0.6033], ["Si", "4e", 0.0482, 0.1495, 0.0912], ["Si", "4e", 0.0732, 0.1573, 0.4316], ["Si", "4e", 0.1339, 0.1094, 0.6716], ["Si", "4e", 0.1387, 0.1133, 0.8912], ["Si", "4e", 0.2569, 0.5105, 0.924], ["Si", "4e", 0.2587, 0.5123, 0.7052], ["Si", "4e", 0.328, 0.5566, 0.165], ["Si", "4e", 0.3507, 0.5627, 0.5086], ["Si", "4e", 0.3827, 0.7482, 0.8562], ["Si", "4e", 0.4473, 0.2197, 0.3066]], "relaxed_in": "r²SCAN", "starting_structure": "a calculated one from the Materials Project"}, "ground_state": {"method": "r²SCAN", "program": "our DFT code", "energy_above_hull_meV_per_atom": 0, "magnetic_order": "none"}, "notes_on_the_results": {"notes": ["Charges from +1 to −1 were calculated, in a supercell of 128 atoms whose images lie 11.6 Å apart. There, at one mean-value k-point, away from Γ, VASP relaxed eight defect structures with PBEsol, and then, with r²SCAN, the best at each charge that the defect held. A relaxation stops, often at its first step in the second functional, once it is predicted to gain under 4 meV more in the first or 8 meV in the second, and that gain is counted. One that runs out of steps may have up to 50 meV left. The size correction (after Kumagai and Oba) uses a static permittivity of 29 to 33 by axis. Of three sites it is on the one that is lowest at a charge of −1, by 0.47 and 1.10 eV in PBEsol. Its other charges were started only there, and on another site its levels may differ. Of the ten sites that Si has, only three were calculated.", "VASP then ran HSE06 on two of the defect's structures and on the perfect cell, with the atoms held. Those are the states that were stable in r²SCAN or might become so, and the hybrid hasn't tested any other charge. The valence-band top is the perfect cell's highest level, moved by r²SCAN's step from its k-point to the true top, and the gap of 1.5 eV is HSE06's by our DFT code. These values leave out spin–orbit coupling, which narrows the ground state's gap by 0.06 eV.", "As the Fermi level rises through the gap, the defect's charge goes from 0 to −1. (0/−1) is shallow: no deeper state of its hole was found, and a hydrogen-like model with a calculated band mass of 0.96 free-electron masses binds it by roughly 0.013 eV. No positive state was found to be stable in the gap.", "Counting from the valence-band top, the study from r²SCAN's energies, in the same gap, has (0/−1) shallow, about 0.013 eV from the valence-band top by a hydrogen-like model.", "At a charge of −1, it has 4 Ir at 2.50 to 3.04 Å and 4 Si at 2.80 to 3.04 Å, where Si had 4 Ir at 2.39 to 2.80 Å and 4 Si at 2.60 to 3.10 Å.", "In HSE06 some of the charge is in a band at a charge of 0, so that state is left out.", "These further numbers aren't settled. A state at a charge of 0 isn't counted, since some of the charge is in a band. If it is counted, then by HSE06's own states, at 0 and −1, (0/−1) lies 0.12 eV above the valence-band top. The energy of so spread a hole depends on the cell. At its one k-point, the perfect crystal's highest filled level lies 0.09 eV below the valence-band top, and the hole gains up to 0.07 eV by exchange with itself."]}, "run_times": {"this_property": ["Our DFT code, r²SCAN single point (64 atoms, 12 k-points): 14 s on 16 vCPUs (AMD EPYC).", "Our DFT code, HSE06 single point with band energies (64 atoms, 6 k-points, bands at 3 k-points): 5.0 min on 32 vCPUs (AMD EPYC).", "Our DFT code, r²SCAN single point with band energies (64 atoms, 24 k-points, bands at 4 k-points): 25 s on 16 vCPUs (AMD EPYC).", "Our DFT code, r²SCAN DFPT Γ-point phonons, permittivity and Born charges with their ground state (64 atoms, 36 k-points, further k-points of its own for the field's response): 37 min on 16 vCPUs (AMD EPYC).", "pydefect, finite-size charge corrections, 8 runs: 2 to 3 s each on 4 vCPUs, summing to 17 s.", "Its runs, timed or not, include those on the perfect crystal, and the semilocal search for the defect's structures."]}}